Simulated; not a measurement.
{"formula": "SmAsS", "space_group": "Pnma", "property": "surface energy and work function", "of": {"face": "(0 0 1)", "termination": "As, with SmS at 0.09 Å beneath it as cut"}, "method": {"name": "r²SCAN on a slab", "program": "our DFT code", "known_error": "In our r²SCAN tests, work functions were 0.2 eV too low on average and up to 0.7 (37 faces of 16 crystals), and five elements' mean surface energies within 21% of measurement; compounds' are untested."}, "notes": ["The surface stress is rough: in our test on one face of a metal, it went from 0.8 to 1.9 N/m with the mesh and the thickness.", "The slab is bare and stoichiometric. A learned potential (PET-OMat) chose its cut and starting positions, from which r²SCAN relaxed it. A reconstruction may have been missed, and no other thickness was tried.", "The remaining notes are on the crystal's structure and ground state.", "Sm is calculated as trivalent, with its 4f electrons held in the core, so their moment and levels are left out. Its PAW file is pslibrary's, regenerated with an added f projector that was set by agreement with VASP.", "Sm's empty 4f level may really lie below the conduction band, and narrow the gap."], "caution": "Some of these results are doubtful; see the notes after them.", "structure": {"cell": {"a": 17.316, "b": 3.872, "c": 3.919}, "sites": [["Sm", "4c", 0.1454, 0.25, 0.2666], ["As", "4c", 0.0016, 0.25, 0.7886], ["S", "4c", 0.3132, 0.25, 0.2641]], "relaxed_in": "r²SCAN", "starting_structure": "a measured one from the Crystallography Open Database", "slab": {"atoms": 36, "thickness_A": 11.8, "surface_cell": {"a": 3.87, "b": 17.32, "gamma": 90.0}}}, "values": {"surface_energy_J_per_m2": 1.05, "work_function_eV": null, "tensile_surface_stress_averaged_over_directions_N_per_m": 0.3, "outer_atoms_move_out_from_slab_middle_A": {"As": -0.18}}, "ground_state": {"method": "r²SCAN", "program": "our DFT code", "energy_above_hull_meV_per_atom": 0, "magnetic_order_without_4f_moments": "none"}, "notes_on_the_results": {"notes": ["The crystal has next to no gap, but the slab has one of 0.47 eV, and its Fermi level is taken at the middle of that. So its levels are unreliable, and aren't given as values.", "The cut breaks 11.9 Sm–S (2.84 to 2.85 Å), 6.0 Sm–As (3.12 to 3.22 Å) and 3.0 As–As (2.55 Å) bonds per nm², besides 3.0 As–As (2.98 Å) contacts, for the two new faces together.", "Another cut of this face gives 1.13 J/m².", "The remaining notes are on the crystal's structure and ground state.", "The ground state's bands, in r²SCAN, touch or overlap only slightly, and that functional can close a real gap."]}, "run_times": {"this_property": ["The learned potential PET-OMat, first guess at the structure, which DFT may not use (12 atoms): 10 s on 4 vCPUs (AMD EPYC).", "The learned potential PET-OMat, screening and relaxations of candidate slabs, 3 runs (at most 128 atoms): from 37 s (1 face) to 3.6 min (12 faces) on 16 vCPUs, summing to 5.0 min.", "Our DFT code, r²SCAN relaxation in a fixed cell, 4 runs (cell with vacuum): from 20 s (12 atoms, 100 k-points, 5 steps) to 82 s (36 atoms, 30 k-points, 6 steps) on 16 vCPUs, summing to 3.5 min.", "Our DFT code, r²SCAN single point, 7 runs: from 16 s (12 atoms, 196 k-points, cell with vacuum) to 73 s (36 atoms, 56 k-points, cell with vacuum) on 16 vCPUs (AMD EPYC), summing to 4.2 min.", "Our DFT code, r²SCAN single point with band energies, 4 runs (cell with vacuum): from 29 s (12 atoms, 196 k-points, bands at 39 k-points) to 95 s (36 atoms, 56 k-points, bands at 21 k-points) on 16 vCPUs (AMD EPYC), summing to 4.2 min.", "Together these used 4.5 vCPU-hours.", "These runs were for 4 cuts of its faces together."]}}